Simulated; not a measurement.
{"material": "amorphous Hf₂P₂O₉ on 4H-SiC", "family": "amorphous insulators on GaN and silicon carbide", "design": {"channel": "4H-SiC", "host": "P", "guest": "Hf", "share": 0.5, "nitrogen": 0}, "what": "one cell of amorphous Hf₂P₂O₉", "formula": "Hf16O72P16", "method": "Quenched from the melt with the learned potential PET-MAD, which also gave the vibrations, and relaxed with its cell in r²SCAN (our DFT code). The gap with vibrations is from one snapshot, so its difference from the gap at rest is noisy. A gap is at Γ. It passes over one filled level for every 20 anions, and up to as many empty ones that are spread over fewer than ten atoms. The optical permittivity is from r²SCAN in VASP.", "check_against_measurements": {"summary": "Barriers for holes were compared with 18 photoemission values from three groups, mostly of simple oxides on GaN. A change of insulator within one group's values was 0.63 eV off, against 1.03 eV for predicting no change, but among the metal oxides alone it was hardly better than predicting no change. Barriers for electrons failed the same check (1.6 eV off, no better than no change), and oxynitrides, the interface's own dipole and the other properties are unchecked.", "properties": {"barrier for holes": {"bar": "missed, with an error in a change of 0.63 eV, where 0.5 was allowed and predicting no change gives 1.03", "least_change_taken_as_resolved": "0.65 eV"}}, "failed": {"barrier for electrons": "an error in a change of 1.63 eV, against a bar of 0.50 and 1.60 for predicting no change"}}, "known_limit": "Against 12 measured cases on GaN and SiC, ten of this method's conduction edges were within about 0.8 eV, as often high as low. MgO's was about 3 eV too low, and that of an oxide of Al and Ti 1.5 eV too high. So a change in the barrier for electrons between insulators was no better than predicting none.", "caveats": ["By our own rule, a cell is partly crystallised if its cations' strongest Bragg peak is over half a perfect crystal's. Glassy ones have 0.15 to 0.4 of it, and some lie between.", "The hybrid's gaps of these glasses can miss those of real films by about 2 eV either way. Silica's is 9.9 eV against a measured 8.9 (Afanas'ev and Stesmans, 2000), and MgO's barriers on GaN are 2.3 eV for holes and 0.1 for electrons, against a measured 1.2 and 2.8 (Supardan and colleagues, 2019)."], "quench_ps": 13.8, "partly_crystallised": false, "density_g_cm3": 4.617, "optical_permittivity_zz": 2.612, "gap_ev": {"r2scan": 5.293, "hse06": 6.461, "dielectric_dependent_pbe0": 8.556, "dielectric_dependent_pbe0_with_vibrations": 8.347}, "cations": {"Hf": {"anions_around": 5.812, "median_bond_angstrom": 2.078}, "P": {"anions_around": 4.0, "median_bond_angstrom": 1.53}}, "largest_force_left_ev_angstrom": 0.053, "structure_from_learned_potential": {"lattice_angstrom": [[11.825, 0.0, 0.0], [0.0, 11.825, 0.0], [0.0, 0.0, 11.825]], "sites_fractional": [["O", 0.7006, 0.6053, 0.9169], ["O", 0.5226, 0.7469, 0.4678], ["O", 0.4906, 0.8067, 0.1491], ["O", 0.822, 0.0699, 0.9328], ["O", 0.8833, 0.7168, 0.9083], ["O", 0.1801, 0.0483, 0.2982], ["O", 0.5992, 0.8399, 0.649], ["O", 0.1096, 0.8275, 0.4941], ["P", 0.1917, 0.6417, 0.8354], ["O", 0.6752, 0.7407, 0.069], ["P", 0.3657, 0.2306, 0.7965], ["O", 0.7564, 0.3662, 0.4435], ["O", 0.9008, 0.0302, 0.2347], ["P", 0.1338, 0.4748, 0.3976], ["P", 0.8837, 0.0527, 0.8173], ["O", 0.7169, 0.0552, 0.4055], ["Hf", 0.2117, 0.8808, 0.3649], ["O", 0.9919, 0.1769, 0.4226], ["O", 0.5939, 0.3482, 0.5929], ["O", 0.0881, 0.7149, 0.8048], ["Hf", 0.6216, 0.2136, 0.7212], ["Hf", 0.3492, 0.0925, 0.3463], ["P", 0.5942, 0.8367, 0.5209], ["O", 0.6947, 0.1863, 0.1528], ["O", 0.295, 0.7352, 0.8301], ["O", 0.7813, 0.5592, 0.1126], ["Hf", 0.0199, 0.8249, 0.9169], ["O", 0.1775, 0.609, 0.961], ["O", 0.1752, 0.352, 0.3487], ["O", 0.9763, 0.8566, 0.0753], ["Hf", 0.9247, 0.3251, 0.4413], ["O", 0.8915, 0.7881, 0.257], ["O", 0.1696, 0.5551, 0.3048], ["O", 0.1556, 0.2192, 0.6282], ["O", 0.3524, 0.1353, 0.7077], ["O", 0.3173, 0.5113, 0.123], ["Hf", 0.4618, 0.4818, 0.192], ["O", 0.7387, 0.2869, 0.8367], ["O", 0.7736, 0.4613, 0.6366], ["Hf", 0.1579, 0.55, 0.1263], ["O", 0.6059, 0.1114, 0.58], ["O", 0.3146, 0.233, 0.2476], ["O", 0.3239, 0.2389, 0.451], ["P", 0.5687, 0.2106, 0.1261], ["P", 0.0104, 0.8948, 0.5425], ["Hf", 0.1481, 0.3784, 0.6806], ["Hf", 0.8854, 0.3555, 0.742], ["O", 0.0397, 0.6728, 0.1488], ["O", 0.2414, 0.9291, 0.7479], ["O", 0.6719, 0.8842, 0.2242], ["P", 0.9985, 0.7894, 0.1852], ["O", 0.4809, 0.2875, 0.775], ["P", 0.8126, 0.6269, 0.8474], ["P", 0.2784, 0.869, 0.8548], ["O", 0.5186, 0.1307, 0.3825], ["O", 0.1775, 0.4804, 0.5174], ["O", 0.7767, 0.2577, 0.6219], ["O", 0.2888, 0.7357, 0.3415], ["O", 0.0556, 0.4185, 0.1134], ["O", 0.9361, 0.8175, 0.6178], ["O", 0.53, 0.3198, 0.1798], ["O", 0.5817, 0.2229, 0.993], ["P", 0.9856, 0.3107, 0.1295], ["Hf", 0.76, 0.215, 0.9887], ["O", 0.9805, 0.3626, 0.5953], ["O", 0.5456, 0.9479, 0.4686], ["O", 0.9796, 0.9672, 0.8416], ["O", 0.1839, 0.8719, 0.9447], ["O", 0.5858, 0.0821, 0.8221], ["Hf", 0.2136, 0.0679, 0.6313], ["O", 0.5029, 0.61, 0.2814], ["O", 0.2118, 0.5469, 0.7551], ["O", 0.5686, 0.5503, 0.067], ["O", 0.0542, 0.9942, 0.6103], ["O", 0.388, 0.9166, 0.9035], ["O", 0.0049, 0.465, 0.3915], ["O", 0.6054, 0.9346, 0.0247], ["P", 0.6085, 0.8457, 0.117], ["O", 0.4874, 0.1095, 0.1327], ["O", 0.9327, 0.935, 0.4466], ["Hf", 0.7759, 0.835, 0.6655], ["O", 0.8703, 0.5167, 0.8266], ["P", 0.6022, 0.0731, 0.4591], ["O", 0.2752, 0.3206, 0.7891], ["O", 0.3682, 0.1682, 0.9119], ["O", 0.8007, 0.9847, 0.7393], ["O", 0.3797, 0.4174, 0.3377], ["O", 0.3747, 0.9294, 0.3077], ["P", 0.3055, 0.3149, 0.3486], ["Hf", 0.8116, 0.9295, 0.3236], ["P", 0.7174, 0.3675, 0.5683], ["Hf", 0.0312, 0.1236, 0.2723], ["O", 0.0389, 0.371, 0.801], ["Hf", 0.4906, 0.0523, 0.9509], ["O", 0.7236, 0.8318, 0.4903], ["O", 0.0933, 0.8501, 0.248], ["O", 0.9371, 0.2969, 0.2501], ["O", 0.8898, 0.3096, 0.0412], ["O", 0.2767, 0.0102, 0.4872], ["Hf", 0.4445, 0.7613, 0.3108], ["O", 0.7681, 0.6873, 0.7399], ["P", 0.6838, 0.6049, 0.0527], ["O", 0.9225, 0.1634, 0.7709], ["O", 0.0604, 0.205, 0.1189]]}, "structure_after_r2scan": {"lattice_angstrom": [[12.343, -0.161, 0.049], [-0.161, 11.508, 0.322], [0.049, 0.322, 11.413]], "sites_fractional": [["O", 0.7241, 0.5795, 0.9539], ["O", 0.5647, 0.7062, 0.4601], ["O", 0.5618, 0.835, 0.2228], ["O", 0.8044, 0.063, 0.9523], ["O", 0.905, 0.6887, 0.9558], ["O", 0.1778, 0.0269, 0.3045], ["O", 0.6177, 0.7995, 0.6546], ["O", 0.0983, 0.8242, 0.5171], ["P", 0.1717, 0.6665, 0.8234], ["O", 0.6302, 0.744, 0.0371], ["P", 0.3773, 0.2522, 0.7772], ["O", 0.7756, 0.4026, 0.44], ["O", 0.897, 0.0352, 0.225], ["P", 0.1565, 0.4845, 0.3911], ["P", 0.864, 0.0465, 0.8347], ["O", 0.7009, 0.0298, 0.3775], ["Hf", 0.2227, 0.8511, 0.3979], ["O", 0.9882, 0.2022, 0.4112], ["O", 0.6115, 0.36, 0.5782], ["O", 0.0731, 0.7372, 0.787], ["Hf", 0.622, 0.2156, 0.7066], ["Hf", 0.3466, 0.0673, 0.3097], ["P", 0.6168, 0.8045, 0.5213], ["O", 0.6664, 0.1808, 0.1658], ["O", 0.2746, 0.7557, 0.8097], ["O", 0.7195, 0.5963, 0.1787], ["Hf", 0.023, 0.819, 0.9358], ["O", 0.153, 0.6496, 0.9606], ["O", 0.1779, 0.3515, 0.3524], ["O", 0.0121, 0.8481, 0.1045], ["Hf", 0.9324, 0.3558, 0.4269], ["O", 0.9123, 0.7754, 0.2865], ["O", 0.204, 0.5588, 0.2878], ["O", 0.1639, 0.2394, 0.6153], ["O", 0.3673, 0.1666, 0.6776], ["O", 0.2971, 0.4845, 0.0853], ["Hf", 0.4312, 0.4759, 0.1692], ["O", 0.7302, 0.2736, 0.8366], ["O", 0.7819, 0.4689, 0.6486], ["Hf", 0.1511, 0.5422, 0.1123], ["O", 0.6143, 0.1024, 0.5615], ["O", 0.2961, 0.2288, 0.2301], ["O", 0.3099, 0.2058, 0.4386], ["P", 0.5485, 0.2044, 0.1291], ["P", 0.0189, 0.9192, 0.5396], ["Hf", 0.1478, 0.3891, 0.681], ["Hf", 0.8934, 0.3495, 0.7458], ["O", 0.026, 0.6408, 0.1675], ["O", 0.2509, 0.9629, 0.7288], ["O", 0.7457, 0.881, 0.1546], ["P", 0.0148, 0.7614, 0.2138], ["O", 0.4937, 0.3034, 0.7658], ["P", 0.8318, 0.6126, 0.8833], ["P", 0.2686, 0.8911, 0.8402], ["O", 0.5052, 0.0976, 0.3742], ["O", 0.1968, 0.4917, 0.514], ["O", 0.7811, 0.2627, 0.6164], ["O", 0.3206, 0.7293, 0.4399], ["O", 0.0481, 0.4167, 0.0812], ["O", 0.9297, 0.8669, 0.6235], ["O", 0.5108, 0.3178, 0.1711], ["O", 0.5693, 0.2111, 0.9919], ["P", 0.968, 0.3214, 0.1331], ["Hf", 0.7448, 0.2099, 0.9997], ["O", 0.9825, 0.3807, 0.5939], ["O", 0.5504, 0.9136, 0.475], ["O", 0.9465, 0.9501, 0.8611], ["O", 0.1737, 0.8972, 0.9262], ["O", 0.5669, 0.0786, 0.8059], ["Hf", 0.2396, 0.0968, 0.5957], ["O", 0.4355, 0.6241, 0.2401], ["O", 0.1913, 0.5607, 0.76], ["O", 0.5536, 0.5394, 0.0563], ["O", 0.0783, 0.0237, 0.5844], ["O", 0.3748, 0.9196, 0.9005], ["O", 0.0338, 0.4907, 0.383], ["O", 0.5891, 0.9483, 0.0281], ["P", 0.6311, 0.8556, 0.114], ["O", 0.462, 0.1044, 0.143], ["O", 0.9581, 0.9579, 0.4249], ["Hf", 0.7813, 0.8361, 0.6797], ["O", 0.8787, 0.5017, 0.8482], ["P", 0.597, 0.0484, 0.4459], ["O", 0.2932, 0.3459, 0.7686], ["O", 0.3663, 0.1764, 0.8938], ["O", 0.7792, 0.9885, 0.7533], ["O", 0.3758, 0.3999, 0.3331], ["O", 0.3556, 0.8965, 0.2776], ["P", 0.2949, 0.2993, 0.3394], ["Hf", 0.8175, 0.9177, 0.3101], ["P", 0.7325, 0.3831, 0.5661], ["Hf", 0.0305, 0.0962, 0.2965], ["O", 0.0416, 0.3582, 0.8054], ["Hf", 0.4775, 0.0542, 0.9412], ["O", 0.7407, 0.8267, 0.4928], ["O", 0.1173, 0.7901, 0.28], ["O", 0.9121, 0.3595, 0.2419], ["O", 0.88, 0.2968, 0.0404], ["O", 0.3018, 0.9879, 0.476], ["Hf", 0.4462, 0.7534, 0.3348], ["O", 0.7968, 0.6944, 0.7782], ["P", 0.6584, 0.6098, 0.0703], ["O", 0.9132, 0.158, 0.7831], ["O", 0.0366, 0.2142, 0.1578]]}, "run_times": ["r²SCAN and HSE06 on the channel's crystal in our DFT code (8 atoms): 8 s on 16 vCPUs (Intel Xeon).", "melt, quench and vibrations of the glass with PET-MAD, 6 runs (104 atoms): 1,494 to 1,848 s each on 4 vCPUs (AMD EPYC).", "r²SCAN relaxation of the glass in our DFT code, 6 runs (104 atoms): 165 to 645 s each on 16 vCPUs (AMD EPYC, Intel Xeon).", "levels of the glass in our DFT code, once with HSE06 and twice with dielectric-dependent PBE0, 6 runs (104 atoms): 415 to 674 s each on 16 vCPUs (AMD EPYC, Intel Xeon).", "melt and quench of the insulator on the channel with PET-MAD, 10 runs (284 atoms): 858 to 2,863 s each on 16 vCPUs (AMD EPYC, Intel Xeon).", "r²SCAN relaxation of the stack in our DFT code, 10 runs (380 atoms): 265 to 734 s each on 16 vCPUs (AMD EPYC, Intel Xeon)."]}